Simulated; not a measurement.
{"formula": "KVCl2F2", "space_group": "Cmmm", "property": "magnetic ground state among collinear orders", "method": {"name": "r²SCAN+U (U = 1 eV on V)", "program": "dft", "known_error": "On oxides and halides with a U in our tests, it told rightly whether a magnet has a net moment or is an antiferromagnet in 158 of 184, missed measured ordered moments by 0.3 μB on average, and gave an order to 10 of 11 that really have none. Its competing phases and elements may have used any of our builds. Put on one zero, their energies agreed within 0.13 meV per atom in nine of ten, but about one magnetic run in fifty ended in another state."}, "notes": ["The moments are spins alone, and a site's is that within a sphere whose radius is about 0.4 of its atom's shortest bond.", "In our tests on five chlorides and bromides, the gap in r²SCAN with a U was up to 1.5 eV too narrow. We have tested no fluoride, whose gap may be several eV too narrow.", "With a U, an order of the d orbitals can distort a crystal far more than it really does."], "caution": "Some of these results are doubtful; see the notes after them.", "structure": {"cell": {"a": 7.726, "b": 7.754, "c": 8.159}, "sites": [["K", "2a", 0, 0, 0], ["K", "2b", 0.5, 0, 0], ["V", "4f", 0.25, 0.25, 0.5], ["Cl", "8m", 0.25, 0.25, 0.2068], ["F", "4h", 0.2267, 0, 0.5], ["F", "4j", 0, 0.273, 0.5]], "relaxed_in": "r²SCAN+U (U = 1 eV on V)", "starting_structure": "a calculated one, made by putting other elements into a structure from the Materials Project or the Crystallography Open Database and relaxing it with the learned potential PET-OMat"}, "values": {"magnetic_order": "antiferromagnetic", "kind_of_order_is_decided_in_this_method": true, "net_moment_μB_per_formula_unit": 0.0, "site_moments_μB": {"V": [1.53, -1.53]}, "list_of_orders": [{"order": "the ground state's order (spins opposed in half of the V–V pairs at 3.87 Å, all at 5.47 Å and all at 8.16 Å)", "energy_meV_per_magnetic_atom": -1.5}, {"order": "spins opposed in half of the V–V pairs at 3.87 Å, all at 5.47 Å and none at 8.16 Å", "energy_meV_per_magnetic_atom": -1.3}, {"order": "spins opposed in none of the V–V pairs at 3.87 Å, none at 5.47 Å and all at 8.16 Å", "energy_meV_per_magnetic_atom": -0.2}, {"order": "parallel spins", "energy_meV_per_magnetic_atom": 0}, {"order": "spins opposed in all of the V–V pairs at 3.87 Å, none at 5.47 Å and all at 8.16 Å", "energy_meV_per_magnetic_atom": 1.9}]}, "ground_state": {"method": "r²SCAN+U", "program": "dft", "energy_above_hull_meV_per_atom": 13}, "notes_on_the_results": {"notes": ["By their coarse meshes of k-points, the list's energies can be several meV off.", "The crystal's structure is within 0.1 Å of space group P4/mbm.", "The crystal's relaxation began in space group P4/mbm with 12 atoms in the primitive cell, and didn't keep that symmetry.", "Spins are opposed in half of the V–V pairs at 3.87 Å and in all at 5.47 Å. The pairs that F bridges at over 140° are V–F–V at 3.87 Å (169°), half opposed.", "This is the lowest state found from 11 collinear starts. The list's distances and energies, per V, are from rougher runs with fewer k-points, on the structure relaxed from parallel spins. With the two compared states relaxed and with the full k-points, this state lies 2.1 meV per V below parallel spins. The list leaves out further states, from +1.1 up.", "The electrons with a U may settle in several states, and this is the lowest that a search found in this cell. The orbitals with a U have less symmetry than the starting structure, and the atoms were free to follow. A run that starts from free atoms' orbitals, with high parallel spins, ends instead in another insulating state. That lies 7 meV per atom above the lowest state that a search of the orbitals finds, with both on a starting guess that a learned potential had relaxed and DFT hadn't."]}}